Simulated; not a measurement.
{"material": "amorphous Al₀.₉Mg₀.₁O₁.₄₅ on Ge", "family": "amorphous insulators on silicon, germanium and other cubic channels", "design": {"channel": "Ge", "host": "Al", "guest": "Mg", "share": 0.1, "nitrogen": 0}, "what": "one periodic stack of amorphous Al₀.₉Mg₀.₁O₁.₄₅ and Ge(001), with two interfaces", "formula": "Al56Mg6Ge88O106", "method": "A stack is periodic, with two abrupt interfaces on Ge(001), and has no native oxide, interlayer, hydrogen or fixed charge. The insulator has just enough extra anions to take the electrons of the faces' cut bonds. The insulator was melted and quenched between the faces by the learned potential PET-MAD, with every mass set to 25 u, under restraints that keep the channel whole, its back bonds free of anions, the anions apart and the film unpolarised. Then r²SCAN relaxed it for up to about eight steps at one k-point, with the channel's inner planes held, and lined up the two sides by the potentials at their atoms. The insulator's edges are medians over 6 cells of the glass alone, which PET-MAD quenched and r²SCAN relaxed. They are from PBE0 with 1/ε∞ of exact exchange, in one snapshot of PET-MAD's zero-point and 300 K vibrations. The channel's edges are HSE06's at r²SCAN's lattice, with the valence edge raised as spin–orbit coupling raises r²SCAN's. The code is our DFT code, but for the channel's lattice and spin–orbit shift and the glass's ε∞, which are VASP's.", "check_against_measurements": {"summary": "This method failed its check, against internal photoemission from one group on 12 channels and photoemission from seven groups on silicon. Between channels, a change in the insulator's conduction edge over the channel's valence edge was 0.68 eV off (root mean square), where 0.5 was allowed and predicting no change gives 0.70. A change of insulator was 0.69 eV off for electrons, against 0.64, and 0.87 for holes, against 0.92. Without silica, both were about twice as far off as predicting no change. Against internal photoemission, the conduction edges of insulators other than silica lay 0.5 eV too low on silicon, on average, and 0.5 eV too high on germanium. Barriers for holes were 0.7 eV too high on average, and Al₂O₃'s and HfO₂'s on silicon 0.9 to 2.3 eV too high. Nine of the alloy channels weren't compared, SiGe among them. The channel's gap, which the barrier for electrons subtracts, is unchecked, as are the density, the permittivity and the bonds.", "properties": {}}, "caveats": ["The potential feels no long-range field, and it sets where the ions near the interface end up, and so the interface's dipole. Melting eight pairs again in r²SCAN moved their mean barriers by up to 0.7 eV, and the standard errors leave that out.", "A stack has a gap if r²SCAN gives it over 0.3 eV at its one k-point. The others are averaged in, and the mean is unsound if they are the majority.", "By our own rule, a cell is partly crystallised if its cations' strongest Bragg peak is over half a perfect crystal's. Glassy ones have 0.15 to 0.4 of it, and some lie between.", "The hybrid's gaps of these glasses can miss those of real films by about 2 eV either way. Silica's is 9.9 eV against a measured 8.9 (Afanas'ev and Stesmans, 2000)."], "against_photoemission": "This very pair wasn't compared. In the check's Al₂O₃ on Ge, the insulator's conduction edge over the channel's valence edge is 0.58 eV above one group's measured value, and the barrier for holes is 0.48 eV above what follows from that group's gap of the insulator. This design may miss by another amount.", "this_stack": {"electron_barrier_ev": 2.89, "hole_barrier_ev": 3.579, "r2scan_gap_at_one_k_point_ev": 0.734}, "mean_of_all_stacks": {"electron_barrier_ev": 2.926, "hole_barrier_ev": 3.541, "percent_with_a_gap": 90.0}, "partly_crystallised": false, "strongest_bragg_peak_of_the_cations": 0.184, "mean_atom_of_the_channel_faces": {"bonds_to_insulator_anions": 2.062, "bonds_to_insulator_cations": 0.125, "bonds_along_the_face": 0.0, "share_with_under_four_bonds": 0.0}, "largest_force_left_ev_angstrom": 0.143, "quench_ps": 13.8, "structure_from_learned_potential": {"lattice_angstrom": [[11.361, 0.0, 0.0], [0.0, 11.361, 0.0], [0.0, 0.0, 31.787]], "sites_fractional": [["Ge", 0.9944, 0.9975, 0.4464], ["Ge", 0.2776, 0.2638, 0.4588], ["Ge", 0.0003, 0.4834, 0.4591], ["Ge", 0.2742, 0.7717, 0.4418], ["Ge", 0.4893, 0.9766, 0.443], ["Ge", 0.8003, 0.2681, 0.4425], ["Ge", 0.5016, 0.4798, 0.4422], ["Ge", 0.7787, 0.7882, 0.4542], ["Ge", 0.1348, 0.3712, 0.4077], ["Ge", 0.3702, 0.1239, 0.4046], ["Ge", 0.1265, 0.8797, 0.4016], ["Ge", 0.384, 0.6238, 0.4013], ["Ge", 0.6363, 0.3627, 0.4009], ["Ge", 0.893, 0.1251, 0.3967], ["Ge", 0.638, 0.8736, 0.402], ["Ge", 0.8845, 0.6297, 0.412], ["Ge", 0.0121, 0.259, 0.3567], ["Ge", 0.2498, 0.0039, 0.3575], ["Ge", 0.0006, 0.7475, 0.3602], ["Ge", 0.2491, 0.5007, 0.3594], ["Ge", 0.4992, 0.2445, 0.3584], ["Ge", 0.7519, 0.0049, 0.3571], ["Ge", 0.5073, 0.7519, 0.3578], ["Ge", 0.7568, 0.5057, 0.3611], ["Ge", 0.125, 0.125, 0.3127], ["Ge", 0.375, 0.375, 0.3127], ["Ge", 0.125, 0.625, 0.3127], ["Ge", 0.375, 0.875, 0.3127], ["Ge", 0.625, 0.125, 0.3127], ["Ge", 0.875, 0.375, 0.3127], ["Ge", 0.625, 0.625, 0.3127], ["Ge", 0.875, 0.875, 0.3127], ["Ge", 0.0, 0.0, 0.2681], ["Ge", 0.25, 0.25, 0.2681], ["Ge", 0.0, 0.5, 0.2681], ["Ge", 0.25, 0.75, 0.2681], ["Ge", 0.5, 0.0, 0.2681], ["Ge", 0.75, 0.25, 0.2681], ["Ge", 0.5, 0.5, 0.2681], ["Ge", 0.75, 0.75, 0.2681], ["Ge", 0.125, 0.375, 0.2234], ["Ge", 0.375, 0.125, 0.2234], ["Ge", 0.125, 0.875, 0.2234], ["Ge", 0.375, 0.625, 0.2234], ["Ge", 0.625, 0.375, 0.2234], ["Ge", 0.875, 0.125, 0.2234], ["Ge", 0.625, 0.875, 0.2234], ["Ge", 0.875, 0.625, 0.2234], ["Ge", 0.0, 0.25, 0.1787], ["Ge", 0.25, 0.0, 0.1787], ["Ge", 0.0, 0.75, 0.1787], ["Ge", 0.25, 0.5, 0.1787], ["Ge", 0.5, 0.25, 0.1787], ["Ge", 0.75, 0.0, 0.1787], ["Ge", 0.5, 0.75, 0.1787], ["Ge", 0.75, 0.5, 0.1787], ["Ge", 0.125, 0.125, 0.134], ["Ge", 0.375, 0.375, 0.134], ["Ge", 0.125, 0.625, 0.134], ["Ge", 0.375, 0.875, 0.134], ["Ge", 0.625, 0.125, 0.134], ["Ge", 0.875, 0.375, 0.134], ["Ge", 0.625, 0.625, 0.134], ["Ge", 0.875, 0.875, 0.134], ["Ge", 0.9965, 0.0017, 0.0891], ["Ge", 0.2449, 0.2613, 0.0899], ["Ge", 0.0007, 0.4986, 0.0873], ["Ge", 0.2551, 0.7487, 0.0903], ["Ge", 0.4984, 0.9965, 0.0903], ["Ge", 0.7541, 0.2477, 0.0886], ["Ge", 0.4997, 0.495, 0.0883], ["Ge", 0.7536, 0.7481, 0.0885], ["Ge", 0.1282, 0.3825, 0.0392], ["Ge", 0.3684, 0.1274, 0.0521], ["Ge", 0.1317, 0.8789, 0.0498], ["Ge", 0.3689, 0.6173, 0.0446], ["Ge", 0.6233, 0.3639, 0.0446], ["Ge", 0.8772, 0.1273, 0.041], ["Ge", 0.615, 0.8627, 0.0453], ["Ge", 0.8811, 0.6267, 0.0427], ["Ge", 0.0251, 0.2345, 0.9959], ["Ge", 0.2291, 0.0291, 0.0073], ["Ge", 0.0278, 0.7483, 0.0042], ["Ge", 0.2298, 0.5358, 0.9917], ["Ge", 0.4962, 0.227, 0.0044], ["Ge", 0.72, 0.0108, 0.0058], ["Ge", 0.5095, 0.717, 0.0004], ["Ge", 0.7319, 0.5107, 0.0046], ["Al", 0.0677, 0.9858, 0.5749], ["O", 0.4038, 0.2925, 0.9682], ["Al", 0.063, 0.2928, 0.6232], ["O", 0.4622, 0.3979, 0.7609], ["Al", 0.6396, 0.6002, 0.8485], ["O", 0.5002, 0.6157, 0.7028], ["O", 0.1293, 0.6536, 0.6682], ["O", 0.7948, 0.3435, 0.7967], ["Al", 0.3369, 0.5956, 0.57], ["O", 0.4014, 0.9286, 0.5476], ["O", 0.2755, 0.275, 0.8157], ["O", 0.5879, 0.6028, 0.9024], ["O", 0.6568, 0.8419, 0.6863], ["O", 0.5563, 0.0404, 0.4864], ["O", 0.4871, 0.8162, 0.6232], ["O", 0.4865, 0.9994, 0.7054], ["O", 0.4077, 0.1304, 0.766], ["O", 0.8659, 0.391, 0.4723], ["O", 0.5947, 0.1071, 0.9828], ["O", 0.4693, 0.8923, 0.8947], ["Al", 0.4951, 0.7282, 0.8956], ["Al", 0.4194, 0.2719, 0.7914], ["Al", 0.7952, 0.3265, 0.6119], ["O", 0.3238, 0.4554, 0.5443], ["Al", 0.6132, 0.8479, 0.8093], ["O", 0.9454, 0.6696, 0.7965], ["O", 0.1633, 0.5428, 0.5855], ["Al", 0.646, 0.8165, 0.6311], ["O", 0.8283, 0.3157, 0.559], ["O", 0.6983, 0.5534, 0.5583], ["O", 0.535, 0.8338, 0.7614], ["O", 0.7062, 0.1031, 0.5579], ["O", 0.7478, 0.9738, 0.9503], ["Al", 0.6307, 0.3764, 0.7774], ["O", 0.5921, 0.5181, 0.4859], ["O", 0.4758, 0.34, 0.677], ["O", 0.906, 0.6028, 0.7081], ["O", 0.2695, 0.7362, 0.5673], ["O", 0.6724, 0.3783, 0.7223], ["Al", 0.1637, 0.4284, 0.5428], ["Al", 0.6099, 0.6377, 0.5221], ["Al", 0.4415, 0.461, 0.7091], ["O", 0.4471, 0.354, 0.8837], ["Mg", 0.7215, 0.4122, 0.5213], ["Al", 0.0951, 0.622, 0.7981], ["Al", 0.2095, 0.3417, 0.6867], ["O", 0.5933, 0.2935, 0.52], ["O", 0.1955, 0.0657, 0.5519], ["O", 0.0956, 0.5179, 0.9045], ["O", 0.3895, 0.3822, 0.463], ["O", 0.0722, 0.0985, 0.4774], ["Al", 0.8622, 0.1779, 0.6852], ["Mg", 0.1152, 0.6923, 0.5455], ["O", 0.8828, 0.8508, 0.7394], ["Al", 0.1959, 0.7426, 0.7083], ["Al", 0.808, 0.9676, 0.7679], ["Mg", 0.8244, 0.4482, 0.7053], ["Mg", 0.4339, 0.3418, 0.5226], ["O", 0.6517, 0.27, 0.6209], ["O", 0.8995, 0.2893, 0.7211], ["Al", 0.7444, 0.5809, 0.6109], ["O", 0.541, 0.9858, 0.8182], ["O", 0.2608, 0.0438, 0.6995], ["Al", 0.6319, 0.1498, 0.5104], ["O", 0.0396, 0.9128, 0.8157], ["Al", 0.8552, 0.8561, 0.9357], ["O", 0.9737, 0.1003, 0.5516], ["O", 0.7825, 0.2102, 0.9478], ["O", 0.9861, 0.317, 0.9503], ["O", 0.2241, 0.8613, 0.8981], ["O", 0.5903, 0.1292, 0.8898], ["O", 0.0657, 0.5244, 0.509], ["O", 0.0801, 0.0129, 0.6279], ["Al", 0.3569, 0.7919, 0.526], ["O", 0.2989, 0.5073, 0.9408], ["Al", 0.4833, 0.0276, 0.8666], ["O", 0.3561, 0.1033, 0.8723], ["O", 0.8867, 0.8982, 0.4703], ["O", 0.1397, 0.6607, 0.9771], ["Al", 0.4612, 0.6793, 0.6516], ["Al", 0.8279, 0.3355, 0.9234], ["O", 0.1669, 0.3042, 0.4991], ["O", 0.9215, 0.3674, 0.8778], ["Al", 0.9724, 0.6573, 0.6628], ["O", 0.2853, 0.8712, 0.8071], ["O", 0.7788, 0.1746, 0.4887], ["Mg", 0.9093, 0.8064, 0.8349], ["O", 0.1045, 0.1066, 0.8597], ["O", 0.9253, 0.8821, 0.8892], ["O", 0.7643, 0.874, 0.8102], ["O", 0.7807, 0.4536, 0.6417], ["Al", 0.2179, 0.5969, 0.8937], ["O", 0.2063, 0.3024, 0.9012], ["O", 0.017, 0.8379, 0.5672], ["O", 0.9132, 0.0442, 0.6979], ["O", 0.9643, 0.8601, 0.9748], ["Al", 0.5159, 0.0035, 0.7621], ["O", 0.0946, 0.3012, 0.5694], ["Al", 0.155, 0.8849, 0.7769], ["Al", 0.8593, 0.6968, 0.7512], ["Al", 0.3642, 0.9347, 0.6825], ["O", 0.5973, 0.0053, 0.6302], ["O", 0.914, 0.2462, 0.6364], ["Al", 0.2364, 0.1882, 0.863], ["O", 0.394, 0.8611, 0.4666], ["O", 0.102, 0.4187, 0.654], ["O", 0.1866, 0.2232, 0.6494], ["O", 0.4625, 0.6728, 0.5365], ["O", 0.1291, 0.125, 0.9797], ["O", 0.6441, 0.485, 0.8157], ["Al", 0.1022, 0.1779, 0.5269], ["Al", 0.6077, 0.1349, 0.5992], ["O", 0.5625, 0.2636, 0.8132], ["O", 0.627, 0.6572, 0.6343], ["O", 0.4396, 0.7544, 0.9517], ["O", 0.6962, 0.7462, 0.4979], ["Al", 0.2103, 0.5399, 0.6416], ["O", 0.5727, 0.7374, 0.8436], ["Al", 0.0617, 0.3735, 0.904], ["O", 0.2896, 0.4732, 0.6906], ["O", 0.3633, 0.5848, 0.625], ["Al", 0.2662, 0.7855, 0.8502], ["O", 0.3564, 0.1883, 0.5039], ["O", 0.3308, 0.9889, 0.6309], ["O", 0.7588, 0.8377, 0.5961], ["Al", 0.5993, 0.7322, 0.7257], ["O", 0.7106, 0.6667, 0.7539], ["O", 0.0368, 0.2461, 0.7972], ["Al", 0.9018, 0.7985, 0.6024], ["Al", 0.0412, 0.0815, 0.8087], ["O", 0.6134, 0.604, 0.9878], ["Al", 0.1567, 0.3346, 0.7852], ["Al", 0.6376, 0.0051, 0.69], ["Al", 0.3479, 0.881, 0.9304], ["O", 0.3358, 0.7832, 0.6877], ["O", 0.1231, 0.4775, 0.7878], ["Mg", 0.0805, 0.9459, 0.8804], ["O", 0.1163, 0.876, 0.7177], ["O", 0.3527, 0.6768, 0.8791], ["O", 0.2129, 0.2728, 0.7358], ["O", 0.1697, 0.7132, 0.7617], ["O", 0.7036, 0.1566, 0.6842], ["Al", 0.3464, 0.3597, 0.9232], ["O", 0.1575, 0.0496, 0.7735], ["O", 0.1567, 0.6729, 0.8471], ["Al", 0.7952, 0.423, 0.8455], ["O", 0.4649, 0.116, 0.578], ["O", 0.2278, 0.7402, 0.493], ["O", 0.7776, 0.7294, 0.9415], ["Al", 0.7364, 0.5995, 0.9206], ["O", 0.9503, 0.8119, 0.656], ["Al", 0.8963, 0.2467, 0.7746], ["Al", 0.6181, 0.293, 0.6785], ["Al", 0.8405, 0.1682, 0.5421], ["Al", 0.2622, 0.1236, 0.7455], ["Al", 0.3511, 0.0757, 0.5409], ["Al", 0.2063, 0.0701, 0.6484], ["Al", 0.9751, 0.9084, 0.698], ["Al", 0.5731, 0.2817, 0.8691], ["O", 0.8899, 0.0908, 0.7868], ["O", 0.7818, 0.4734, 0.9516], ["O", 0.7879, 0.5752, 0.8673], ["O", 0.7067, 0.3466, 0.8839], ["O", 0.8948, 0.64, 0.6131], ["O", 0.673, 0.0183, 0.7467], ["Al", 0.6801, 0.111, 0.9333], ["O", 0.3287, 0.9745, 0.9711], ["Al", 0.4548, 0.9563, 0.6008]]}, "structure_after_r2scan": {"lattice_angstrom": [[11.361, 0.0, 0.0], [0.0, 11.361, 0.0], [0.0, 0.0, 31.787]], "sites_fractional": [["Ge", 0.9904, 0.9967, 0.4446], ["Ge", 0.2718, 0.2642, 0.4564], ["Ge", 0.9952, 0.4819, 0.4565], ["Ge", 0.2709, 0.771, 0.44], ["Ge", 0.486, 0.9747, 0.4419], ["Ge", 0.7941, 0.2678, 0.4409], ["Ge", 0.4973, 0.4791, 0.4407], ["Ge", 0.7753, 0.7876, 0.4523], ["Ge", 0.1313, 0.3714, 0.4068], ["Ge", 0.3673, 0.1225, 0.4047], ["Ge", 0.1249, 0.8801, 0.4005], ["Ge", 0.3813, 0.6236, 0.4007], ["Ge", 0.6324, 0.3636, 0.3999], ["Ge", 0.8893, 0.1256, 0.3959], ["Ge", 0.6354, 0.874, 0.4013], ["Ge", 0.8827, 0.63, 0.4116], ["Ge", 0.0109, 0.2582, 0.3558], ["Ge", 0.2495, 0.0036, 0.3565], ["Ge", 0.9993, 0.7469, 0.3591], ["Ge", 0.2474, 0.4997, 0.3583], ["Ge", 0.4972, 0.2427, 0.3578], ["Ge", 0.7503, 0.0042, 0.3561], ["Ge", 0.5056, 0.7511, 0.3569], ["Ge", 0.7564, 0.5053, 0.3603], ["Ge", 0.125, 0.125, 0.3127], ["Ge", 0.375, 0.375, 0.3127], ["Ge", 0.125, 0.625, 0.3127], ["Ge", 0.375, 0.875, 0.3127], ["Ge", 0.625, 0.125, 0.3127], ["Ge", 0.875, 0.375, 0.3127], ["Ge", 0.625, 0.625, 0.3127], ["Ge", 0.875, 0.875, 0.3127], ["Ge", 0.0, 0.0, 0.2681], ["Ge", 0.25, 0.25, 0.2681], ["Ge", 0.0, 0.5, 0.2681], ["Ge", 0.25, 0.75, 0.2681], ["Ge", 0.5, 0.0, 0.2681], ["Ge", 0.75, 0.25, 0.2681], ["Ge", 0.5, 0.5, 0.2681], ["Ge", 0.75, 0.75, 0.2681], ["Ge", 0.125, 0.375, 0.2234], ["Ge", 0.375, 0.125, 0.2234], ["Ge", 0.125, 0.875, 0.2234], ["Ge", 0.375, 0.625, 0.2234], ["Ge", 0.625, 0.375, 0.2234], ["Ge", 0.875, 0.125, 0.2234], ["Ge", 0.625, 0.875, 0.2234], ["Ge", 0.875, 0.625, 0.2234], ["Ge", 0.0, 0.25, 0.1787], ["Ge", 0.25, 0.0, 0.1787], ["Ge", 0.0, 0.75, 0.1787], ["Ge", 0.25, 0.5, 0.1787], ["Ge", 0.5, 0.25, 0.1787], ["Ge", 0.75, 0.0, 0.1787], ["Ge", 0.5, 0.75, 0.1787], ["Ge", 0.75, 0.5, 0.1787], ["Ge", 0.125, 0.125, 0.134], ["Ge", 0.375, 0.375, 0.134], ["Ge", 0.125, 0.625, 0.134], ["Ge", 0.375, 0.875, 0.134], ["Ge", 0.625, 0.125, 0.134], ["Ge", 0.875, 0.375, 0.134], ["Ge", 0.625, 0.625, 0.134], ["Ge", 0.875, 0.875, 0.134], ["Ge", 0.9945, 0.0029, 0.0892], ["Ge", 0.2452, 0.2607, 0.09], ["Ge", 0.9993, 0.4991, 0.0875], ["Ge", 0.2528, 0.7501, 0.0904], ["Ge", 0.4981, 0.996, 0.0904], ["Ge", 0.7519, 0.2484, 0.0884], ["Ge", 0.4987, 0.4953, 0.0882], ["Ge", 0.7515, 0.7488, 0.0884], ["Ge", 0.1259, 0.3811, 0.0392], ["Ge", 0.3655, 0.124, 0.0517], ["Ge", 0.1271, 0.878, 0.0494], ["Ge", 0.3667, 0.6181, 0.0445], ["Ge", 0.6197, 0.3629, 0.0434], ["Ge", 0.8733, 0.1271, 0.0402], ["Ge", 0.6128, 0.8624, 0.0441], ["Ge", 0.8774, 0.6256, 0.0424], ["Ge", 0.0208, 0.234, 0.9961], ["Ge", 0.2247, 0.0273, 0.0067], ["Ge", 0.0232, 0.7464, 0.0039], ["Ge", 0.227, 0.5351, 0.9918], ["Ge", 0.4913, 0.225, 0.004], ["Ge", 0.7163, 0.011, 0.005], ["Ge", 0.5059, 0.7168, 0.9996], ["Ge", 0.7274, 0.5109, 0.0041], ["Al", 0.0593, 0.9872, 0.5725], ["O", 0.3962, 0.2858, 0.9676], ["Al", 0.0534, 0.2918, 0.6211], ["O", 0.4524, 0.3946, 0.7591], ["Al", 0.632, 0.5966, 0.8473], ["O", 0.4891, 0.6147, 0.7011], ["O", 0.1198, 0.653, 0.666], ["O", 0.7857, 0.3384, 0.796], ["Al", 0.3286, 0.5964, 0.568], ["O", 0.3916, 0.9296, 0.5457], ["O", 0.2657, 0.2735, 0.8143], ["O", 0.5814, 0.6006, 0.9015], ["O", 0.6455, 0.8403, 0.6846], ["O", 0.5515, 0.0386, 0.4855], ["O", 0.4772, 0.8164, 0.6212], ["O", 0.476, 0.9968, 0.704], ["O", 0.3975, 0.1281, 0.7645], ["O", 0.8621, 0.3902, 0.4694], ["O", 0.5889, 0.1041, 0.9825], ["O", 0.4597, 0.889, 0.8929], ["Al", 0.4875, 0.7246, 0.8944], ["Al", 0.4095, 0.2696, 0.7897], ["Al", 0.7863, 0.3279, 0.6101], ["O", 0.315, 0.4566, 0.5422], ["Al", 0.6028, 0.8439, 0.8077], ["O", 0.9372, 0.6685, 0.794], ["O", 0.1526, 0.5433, 0.5832], ["Al", 0.6356, 0.8142, 0.6295], ["O", 0.8192, 0.3182, 0.557], ["O", 0.6905, 0.555, 0.5566], ["O", 0.5253, 0.8302, 0.7599], ["O", 0.6986, 0.1061, 0.5569], ["O", 0.7447, 0.9735, 0.9498], ["Al", 0.6208, 0.3743, 0.776], ["O", 0.5861, 0.5192, 0.4845], ["O", 0.4673, 0.3399, 0.6751], ["O", 0.8978, 0.6028, 0.7058], ["O", 0.2613, 0.7365, 0.5654], ["O", 0.6638, 0.3761, 0.7212], ["Al", 0.1551, 0.4289, 0.5406], ["Al", 0.6031, 0.6396, 0.5205], ["Al", 0.4309, 0.4599, 0.7073], ["O", 0.44, 0.3506, 0.8837], ["Mg", 0.7114, 0.4142, 0.5193], ["Al", 0.0866, 0.6199, 0.7956], ["Al", 0.198, 0.3415, 0.6849], ["O", 0.5849, 0.2942, 0.5171], ["O", 0.1874, 0.0671, 0.5495], ["O", 0.0879, 0.5155, 0.9038], ["O", 0.3833, 0.3831, 0.4608], ["O", 0.0645, 0.1008, 0.4756], ["Al", 0.8528, 0.1766, 0.6832], ["Mg", 0.1067, 0.6941, 0.5442], ["O", 0.8722, 0.85, 0.7373], ["Al", 0.1867, 0.7403, 0.7062], ["Al", 0.7971, 0.9649, 0.7664], ["Mg", 0.8158, 0.4481, 0.7039], ["Mg", 0.425, 0.342, 0.5207], ["O", 0.6433, 0.2709, 0.6197], ["O", 0.8895, 0.2871, 0.7194], ["Al", 0.7349, 0.5815, 0.6094], ["O", 0.5318, 0.9823, 0.8167], ["O", 0.2506, 0.0415, 0.6973], ["Al", 0.6246, 0.1502, 0.509], ["O", 0.0313, 0.9096, 0.8138], ["Al", 0.8497, 0.8534, 0.9346], ["O", 0.9659, 0.1024, 0.5496], ["O", 0.7712, 0.2111, 0.9481], ["O", 0.9803, 0.3137, 0.9501], ["O", 0.2156, 0.8573, 0.8963], ["O", 0.5824, 0.1251, 0.8888], ["O", 0.0583, 0.5239, 0.5061], ["O", 0.072, 0.0133, 0.6253], ["Al", 0.3496, 0.7922, 0.5243], ["O", 0.2914, 0.5029, 0.9406], ["Al", 0.4743, 0.0249, 0.8651], ["O", 0.3482, 0.102, 0.8706], ["O", 0.8835, 0.897, 0.4681], ["O", 0.1357, 0.6578, 0.9775], ["Al", 0.445, 0.6824, 0.6508], ["Al", 0.8192, 0.3338, 0.9228], ["O", 0.1612, 0.3052, 0.4972], ["O", 0.9135, 0.3638, 0.8775], ["Al", 0.9634, 0.6573, 0.6604], ["O", 0.2771, 0.8677, 0.8056], ["O", 0.7724, 0.1744, 0.4871], ["Mg", 0.9004, 0.8041, 0.8329], ["O", 0.0958, 0.1037, 0.8579], ["O", 0.917, 0.8784, 0.8876], ["O", 0.7541, 0.8703, 0.8085], ["O", 0.7732, 0.4546, 0.6401], ["Al", 0.2102, 0.5932, 0.8922], ["O", 0.1984, 0.2988, 0.9003], ["O", 0.0067, 0.8399, 0.5651], ["O", 0.9064, 0.0438, 0.6954], ["O", 0.9611, 0.8552, 0.9729], ["Al", 0.5054, 0.0003, 0.7606], ["O", 0.0865, 0.302, 0.5674], ["Al", 0.1473, 0.8819, 0.7752], ["Al", 0.8504, 0.6959, 0.7488], ["Al", 0.3549, 0.9336, 0.68], ["O", 0.5864, 0.0066, 0.6289], ["O", 0.904, 0.2456, 0.6342], ["Al", 0.2274, 0.1855, 0.8613], ["O", 0.3903, 0.8594, 0.465], ["O", 0.0912, 0.418, 0.6519], ["O", 0.1767, 0.2229, 0.6476], ["O", 0.4555, 0.6739, 0.5347], ["O", 0.1238, 0.1236, 0.9803], ["O", 0.6346, 0.482, 0.8144], ["Al", 0.0949, 0.1801, 0.5248], ["Al", 0.5991, 0.1358, 0.598], ["O", 0.5521, 0.2611, 0.8121], ["O", 0.617, 0.6561, 0.6327], ["O", 0.4351, 0.7535, 0.9511], ["O", 0.691, 0.7459, 0.4956], ["Al", 0.1998, 0.5391, 0.6393], ["O", 0.5644, 0.7333, 0.8423], ["Al", 0.0537, 0.371, 0.9036], ["O", 0.2795, 0.4718, 0.6884], ["O", 0.3522, 0.5852, 0.6232], ["Al", 0.2588, 0.7814, 0.8485], ["O", 0.35, 0.1878, 0.5014], ["O", 0.3224, 0.9898, 0.6288], ["O", 0.7486, 0.8399, 0.5951], ["Al", 0.5898, 0.7298, 0.7238], ["O", 0.7021, 0.6635, 0.7512], ["O", 0.0276, 0.2425, 0.7951], ["Al", 0.8919, 0.8008, 0.6007], ["Al", 0.0326, 0.0782, 0.8067], ["O", 0.6082, 0.6031, 0.9873], ["Al", 0.1468, 0.3322, 0.7834], ["Al", 0.6271, 0.0039, 0.6884], ["Al", 0.3394, 0.8774, 0.9288], ["O", 0.3268, 0.7813, 0.6846], ["O", 0.112, 0.4747, 0.7858], ["Mg", 0.072, 0.9427, 0.8786], ["O", 0.1065, 0.8728, 0.7163], ["O", 0.3446, 0.6731, 0.8787], ["O", 0.2031, 0.2711, 0.734], ["O", 0.1633, 0.7098, 0.7596], ["O", 0.694, 0.1552, 0.6827], ["Al", 0.338, 0.3547, 0.9227], ["O", 0.1498, 0.0467, 0.7718], ["O", 0.1507, 0.6673, 0.8449], ["Al", 0.7875, 0.4182, 0.8445], ["O", 0.4574, 0.1172, 0.5758], ["O", 0.2214, 0.7407, 0.491], ["O", 0.7704, 0.7277, 0.9404], ["Al", 0.7299, 0.5975, 0.9195], ["O", 0.9422, 0.812, 0.6541], ["Al", 0.8866, 0.243, 0.7727], ["Al", 0.609, 0.292, 0.6772], ["Al", 0.8328, 0.1706, 0.5405], ["Al", 0.2525, 0.1217, 0.7432], ["Al", 0.3428, 0.0771, 0.5391], ["Al", 0.1975, 0.0699, 0.6462], ["Al", 0.9663, 0.9076, 0.6964], ["Al", 0.5644, 0.2781, 0.8679], ["O", 0.8807, 0.087, 0.7851], ["O", 0.776, 0.4727, 0.9509], ["O", 0.7799, 0.5703, 0.8662], ["O", 0.6982, 0.3428, 0.8828], ["O", 0.8848, 0.6417, 0.611], ["O", 0.6627, 0.0166, 0.7451], ["Al", 0.6726, 0.1089, 0.9324], ["O", 0.3186, 0.9725, 0.9689], ["Al", 0.4461, 0.9566, 0.5986]]}, "definitions": "The barrier for holes is the channel's valence edge less the insulator's, and that for electrons is the insulator's conduction edge less the channel's. By our own rule, the glass's valence edge passes over one filled level for every 20 anions, which in oxides usually puts it 0.2 to 0.7 eV under the highest, and with nitrogen can put it further. Its conduction edge passes over up to as many empty levels that are spread over fewer than ten atoms.", "run_times": ["r²SCAN and HSE06 on the channel's crystal in our DFT code (8 atoms): 44 s on 16 vCPUs (Intel Xeon).", "melt, quench and vibrations of the glass with PET-MAD, 6 runs (125 atoms): 3,907 to 4,171 s each on 4 vCPUs (AMD EPYC).", "r²SCAN relaxation of the glass in our DFT code, 6 runs (125 atoms): 93 to 195 s each on 16 vCPUs (AMD EPYC).", "levels of the glass in our DFT code, once with HSE06 and twice with dielectric-dependent PBE0, 6 runs (125 atoms): 194 to 330 s each on 16 vCPUs (AMD EPYC).", "melt and quench of the insulator on the channel with PET-MAD, 10 runs (256 atoms): 741 to 1,658 s each on 16 vCPUs (AMD EPYC, Intel Xeon).", "r²SCAN relaxation of the stack in our DFT code, 10 runs (256 atoms): 198 to 446 s each on 16 vCPUs (AMD EPYC, Intel Xeon)."]}